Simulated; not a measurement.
{"formula": "Sc4SbAs2Se", "space_group": "P2/m", "property": "optical response and colour of a metal", "method": {"name": "r²SCAN", "program": "dft", "known_error": "In our tests on 21 metals, its reflectance near 633 nm missed the measured one by 4 percentage points in the median, but by 19 to 28 in copper, TiN and AuAl₂, and in an earlier test by 38 in VN."}, "notes": ["The spectrum is that of independent particles, without local fields or spin–orbit coupling. The free electrons' damping isn't calculated, but taken as 0.1 eV. The transitions between bands are smeared by 0.1 eV, and their lifetimes, which would smooth peaks and dips, are left out.", "A reflectance is a flat surface's at normal incidence, and the colour is that of its mirror reflection in daylight. They and ε are means over polarisations. The film is free-standing and has that mean ε, and the sunlight is AM1.5G. The sphere is far smaller than the wavelength, and a value for a range is a mean over photon energy.", "The lowest plasmon is taken as the first energy at which ε₁ rises through zero with an ε₂ under 2, or under 5 if that zero is sharp. The strongest peak of energy loss can lie far higher. Over 8 eV ε₁ often grazes zero, so the plasmon can be many eV wide, and another zero could have counted. Its energy hasn't been tested against measurement."], "values": {"unscreened_plasma_energy_of_free_electrons_eV": 3.57, "least_unscreened_plasma_energy_over_polarisations_eV": 3.45, "polarisation_of_plasmon_and_onset": "none, as they are those of the mean ε", "lowest_plasmon_eV": 17.22, "interband_onset_eV": null, "reflectance_percent": {"450 nm": 38, "550 nm": 36, "633 nm": 37, "650 nm": 37}, "permittivity_at_633_nm": {"ε1": 8.3, "ε2": 10}, "interband_ε2": {"0.5 eV": 3.2, "0.75 eV": 4.0, "1 eV": 6.0, "1.25 eV": 8.4, "1.5 eV": 8.9, "2 eV": 10, "3 eV": 12, "5 eV": 8.3}, "colour_CIELAB": {"L*": 67, "a*": 1, "b*": -2, "C*": 2}, "sunlight_absorbed_by_an_opaque_piece_percent": 61, "daylight_through_a_10_nm_film_percent": 38, "width_of_hyperbolic_range_eV": 0.0, "absorption_of_a_small_sphere_in_water_um2_per_um3": {"400 to 700 nm": 12, "700 to 1350 nm": 6.8}, "mean_interband_ε2_from_800_to_2500_nm": 6.2}, "structure": {"cell": {"a": 6.829, "b": 3.932, "c": 6.855, "beta": 109.33}, "sites": [["Sc", "2m", 0.2477, 0, 0.7341], ["Sc", "2n", 0.2599, 0.5, 0.2677], ["Sb", "1a", 0, 0, 0], ["As", "1f", 0, 0.5, 0.5], ["As", "1g", 0.5, 0, 0.5], ["Se", "1e", 0.5, 0.5, 0]], "relaxed_in": "r²SCAN", "starting_structure": "a calculated one from the Alexandria database"}, "ground_state": {"method": "r²SCAN", "program": "dft", "energy_above_hull_meV_per_atom": 22, "magnetic_order": "none"}, "notes_on_the_results": {"notes": ["The free electrons' plasma energy is 3.57 eV (3.7 at 4° from a, 3.6 along b and 3.4 nearly perpendicular to the ab plane). The mean ε₁ first rises through zero at 0.87 eV, but with an ε₂ of 7.0 that is too damped to count as a plasmon. The lowest zero that is sharp, or has little loss, is the plasmon at 17.22 eV.", "Up to 8 eV, the mean ε₂ of the transitions between bands has a local peak of 12 at 3.0 eV. It is already over 1 at 0.3 eV, the lowest energy that is looked at, so no onset is given. A clear window, in which it stays under 1 just above the plasmon, is looked for only where the plasmon lies under 5 eV.", "At 633 nm, depending on the polarisation, the reflectance runs from 35 to 39%, a contrast of 4 points.", "Between 0.5 and 5 eV, a small sphere of it in water absorbs with its most prominent peak at 0.86 eV, where its cross-section for each volume is 12 μm² per μm³ and ε is −3.3 + 5.0i for the polarisation that absorbs most. By 5 eV that cross-section has risen further, to 56. The sphere's plasmon needs ε₁ near −3.5 and a small ε₂.", "From 5.79 eV to 6.56 eV, ε₁ is negative for one polarisation and positive for another, and that is the widest of several such stretches. But to count as hyperbolic it has to be larger in size than ε₂ in both, and no such range is 0.05 eV wide. Within that stretch it comes nearest at 6.01 eV, where ε is −0.59 + 6.1i along b and 0.60 + 6.2i perpendicular to the ab plane."]}, "run_times": {"this_property": ["r²SCAN single point with independent-particle optics (8 atoms, 336 k-points, 84-point k-mesh for the optics, 124 bands, k·p interpolation between the k-points): 92 s on 4 vCPUs (AMD EPYC)."]}}